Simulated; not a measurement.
{"formula": "BaMg2AgZn", "space_group": "I4mm", "property": "Bader charges", "method": {"name": "r²SCAN, with Bader's analysis of the density", "program": "our DFT code", "known_error": "In our tests on over 100 crystals, our DFT code's and VASP's mean charges of an element differed by 0.01 e in the median, and by about 0.3 e at most, in perchlorates, where our DFT code's match a calculation with all the electrons."}, "notes": ["A Bader charge is not an oxidation state: in a salt it's usually smaller, and in an alloy it also counts how the atoms share the space.", "Our own script averages the atoms' charges, and gives any maximum of the density on a bond between two like atoms of a non-metal or metalloid to those atoms.", "Electrons between the atoms, as in an electride, count as an atom's unless the density has a maximum there."], "structure": {"cell": {"a": 4.58, "c": 12.534}, "sites": [["Ba", "2a", 0, 0, 0], ["Mg", "4b", 0, 0.5, 0.2478], ["Ag", "2a", 0, 0, 0.3871], ["Zn", "2a", 0, 0, 0.6105]], "relaxed_in": "r²SCAN", "starting_structure": "a calculated one from the Open Quantum Materials Database"}, "values": {"mean_charges_e": {"Ba": 1.19, "Mg": 1.17, "Ag": -1.84, "Zn": -1.69}, "mean_basin_volumes_Å3": {"Ba": 29.4, "Mg": 11.6, "Ag": 40.9, "Zn": 38.0}}, "ground_state": {"method": "r²SCAN", "program": "our DFT code", "energy_above_hull_meV_per_atom": 27, "magnetic_order": "none"}, "run_times": {"this_property": ["Our DFT code, r²SCAN single point with Bader charges (5 atoms, 800 k-points): 17 s on 4 vCPUs (AMD EPYC)."]}}